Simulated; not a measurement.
{"property": "XPS core-level shifts at a defect", "host": "SiGe, ordered as zinc blende (the real alloy is random)", "formula": "SiGe", "space_group": "F-43m", "defect": "Ta on a site of Si", "symbol": "Ta_Si(+1)", "charge": 1, "series": ["Core-level shifts of the host's atoms around a guest on a site of Si in SiGe, ordered as zinc blende (the real alloy is random)"], "method": "Every value is calculated by DFT, and not measured, in the plane-wave PAW program VASP 6.6.1. The cell has 216 sites, on a lattice from r²SCAN in our DFT code, with one mean-value k-point, a cutoff of 410 eV, a finer grid for the density than usual and the PAW files Ge_GW, Si_GW and Ta_pv. The Ge that gets a hole has Ge_d_GW instead, whose d shell is in the valence, both with the hole and without, but not in the relaxation or the table of atoms. The start is the lowest state of this charge in an earlier search of many sites, shapes and spins, in r²SCAN and HSE06. Its relaxation is in the meta-GGA r²SCAN, as a closed shell. That state's bonds, charges and core levels are used to choose at most three atoms, within 5.5 Å of the defect. On that structure, r²SCAN, the screened hybrid HSE06 and the GGA PBEsol give each one's binding energy as the difference of two total energies (ΔSCF), without and with a whole core hole. Its electron leaves the cell, the valence electrons relax, and the atoms and the other core electrons are held. The hole has no spin, and there is no spin–orbit coupling. Such an energy holds a constant of the PAW file, so only its shift is given, from a reference in the same supercell. Our own code aligns each cell with the perfect one by its far atoms' core levels, and takes out the potential of a charged defect's images, as Kumagai and Oba's point charges (Phys. Rev. B 89, 195205) in the crystal's calculated static permittivity. Bader charges are from critic2, with the smooth valence density summed in the whole density's basins, so they can differ from all-electron ones. The warm-ups start from neutral atoms' density, which in a charged cell draws a harmless warning from VASP's mixer (BRMIX).", "definitions": "A positive shift is to a higher binding energy. It's that between two peaks of one sample, with one Fermi level, in the limit of few defects. A defect that moves the Fermi level also moves all the peaks together, which isn't counted. A charged defect's own potential is counted, with no screening by free carriers or by a nearby defect of the other sign. The initial-state part is from the Kohn–Sham core level in the ground state, and the screening part is the rest, which is negative where the electrons screen the hole better than at the reference. The final state is the one that an SCF with a closed shell reached, and there are no satellites, widths or intensities. Few atoms lie beside a dilute defect, so a shift doesn't show that its peak could be seen. A small v is a vacancy.", "lab_check": "This method missed its lab check, whose mark was a mean miss of 25%. On 36 shifts of a host's atom with one or two known bonds changed, r²SCAN's mean miss was 0.63 eV, or 56% of the measured shifts' mean size (59% in HSE06 and 52% in PBEsol). Of the 34 that were measured at 0.3 eV or more, it gave 33 the right sign and 1 almost no shift, but it gave the smaller shift of Si–H in silicon the wrong sign. All are lines of O, C, Si, Ge or As, so no metal's line was checked, and none was measured at a lone defect in a bulk crystal. They are of the same bond at a surface, at an interface or in a film, where its strain, screening and charge differ. Our shift was too large in 13 of the 14 where our defect was charged (mostly O–H), and too small in 15 of the 22 where it was neutral. On 6 shifts between two forms of a guest, mostly in heavily doped or implanted samples, r²SCAN's mean miss was 2.55 eV (89%), with every sign right. Most of that miss is from two shifts in SiO₂ between forms of opposite charge, which it made about 2.5 times too large.", "known_error": "In our tests in r²SCAN, a cell about twice as large moved 35 shifts at 16 charged defects by a mean 0.02 eV (1.5% of their mean size) and at most 0.08, and 12 shifts at 6 neutral ones by a mean 0.04 eV (6%) and at most 0.15, at a deep defect in silicon. A cutoff of 600 eV with harder PAW files for the light elements moved 20 shifts by a mean 0.01 eV (0.7%). Like atoms' core levels in the perfect cells differ by up to 0.04 eV, and mostly by under 0.01, so a shift of under 0.1 eV means little. Searching 47 defects again, with three times the random moves, found a state that was over 0.1 eV lower at 5 of their 154 stable charges (3%), all in oxides.", "notes": ["In r²SCAN 0.06 electrons lie in Bader basins with no nucleus, in the vacancy or in bonds, and no atom's charge counts them.", "Ta's own line isn't given, as this defect is the reference for Ta's other forms in this crystal.", "With one k-point, atoms that should be alike beside a deep defect in silicon can differ in their places and shifts, and the most shifted of them is the one given. This host's narrow gap probably gives it the same error.", "In our tests on a few gas molecules, the frozen core of this PAW file for Si made Si 2p shifts about 10% larger than all-electron ΔSCF's in PySCF with bonds to F or Cl, and about 20% with bonds to O."], "lines": [{"line": "Ge 2p", "atom": "Ge2", "which": "the Ge whose bonds the defect changes most, or one of several such, which is on or near a site of its own, 1.7 Å from the nearest part of the defect", "neighbours_in_r²SCAN": "3 Si at 2.46 to 3.11 Å, 1 Ta at 2.64 Å and 1 Ge at 2.75 Å", "Bader_charge_in_r²SCAN_e": -0.12, "against": "the line of Ge in the perfect crystal", "shift_eV": {"r²SCAN": -0.1, "HSE06": -0.02, "PBEsol": -0.1}, "agreement_between_methods": "The three methods agree that it's within 0.1 eV of zero. They span 0.08 eV.", "parts_in_r²SCAN_eV": {"initial_state": 0.02, "screening": -0.12}, "alignment_and_images_included_in_r²SCAN_eV": 0.16, "reference_sites_in_r²SCAN": [{"neighbours": "4 Si at 2.40 Å", "Bader_charge_e": -0.35}]}, {"line": "Si 2p", "atom": "Si6", "which": "the Si whose bonds the defect changes most, or one of several such, which is on or near a site of its own, 2.5 Å from the nearest part of the defect", "neighbours_in_r²SCAN": "4 Ge at 2.42 to 3.11 Å and 1 Ta at 2.48 Å", "Bader_charge_in_r²SCAN_e": -0.02, "against": "the line of Si in the perfect crystal", "shift_eV": {"r²SCAN": 0.19, "HSE06": 0.25, "PBEsol": 0.18}, "agreement_between_methods": "The three methods agree on the sign. They span 0.07 eV, or 34% of their mean size.", "parts_in_r²SCAN_eV": {"initial_state": 0.32, "screening": -0.13}, "alignment_and_images_included_in_r²SCAN_eV": 0.16, "reference_sites_in_r²SCAN": [{"neighbours": "4 Ge at 2.40 Å", "Bader_charge_e": 0.35}]}, {"line": "Ge 2p", "atom": "Ge10", "which": "of the Ge at and around the defect, the one with the largest initial-state shift, which is on or near a site of its own, 3.0 Å from the nearest part of the defect", "neighbours_in_r²SCAN": "4 Si at 2.39 to 2.45 Å and 1 Ta at 3.00 Å", "Bader_charge_in_r²SCAN_e": -0.4, "against": "the line of Ge in the perfect crystal", "shift_eV": {"r²SCAN": 0.49, "HSE06": 0.52, "PBEsol": 0.43}, "agreement_between_methods": "The three methods agree on the sign. They span 0.09 eV, or 19% of their mean size.", "parts_in_r²SCAN_eV": {"initial_state": 0.56, "screening": -0.07}, "alignment_and_images_included_in_r²SCAN_eV": 0.15, "reference_sites_in_r²SCAN": [{"neighbours": "4 Si at 2.40 Å", "Bader_charge_e": -0.35}]}], "structure_in_r²SCAN": {"shape": "One Ta lies between the sites, with 3 Si at 2.48 to 2.60 Å and 6 Ge at 2.59 to 3.00 Å. A 4-fold site of Si is empty, 2.18 Å from the Ta. Of the host's other atoms, these have drawn together: Ge–Ge from 3.92 to 2.75 Å.", "largest_force_eV_per_Å": 0.03, "triplet_above_the_closed_shell_at_this_structure_and_k_point_eV": 0.48, "primitive_cell_Å": ["2.7734 -2.7734 0.0000", "-2.7734 0.0000 -2.7734", "2.7734 2.7734 0.0000"], "supercell_matrix": [[3, 6, 3], [3, 0, 3], [3, 0, -3]], "nearest_image_Å": 16.6}, "run_times": ["r²SCAN relaxation in VASP, with core levels and a triplet's single point (216 atoms): 2,085 s on 16 vCPUs (AMD EPYC).", "r²SCAN relaxation of the perfect cell in VASP, with core levels (216 atoms): 697 s on 16 vCPUs (AMD EPYC).", "r²SCAN single point in VASP, and its Bader charges in critic2, 2 runs (216 atoms): 708 to 859 s each on 16 vCPUs (AMD EPYC).", "r²SCAN single points without a core hole and with each, in VASP, from a semilocal warm-up, 5 runs (216 atoms): 714 to 1,127 s each on 16 vCPUs (AMD EPYC, Intel Xeon).", "HSE06 single point without a core hole, in VASP, from a semilocal warm-up, 5 runs (216 atoms): 1,581 to 2,453 s each on 16 vCPUs (AMD EPYC, Intel Xeon).", "HSE06 single point with a core hole, in VASP, from a semilocal warm-up, 5 runs (216 atoms): 1,247 to 2,101 s each on 16 vCPUs (AMD EPYC).", "PBEsol single points without a core hole and with each, in VASP, from a semilocal warm-up, 5 runs (216 atoms): 280 to 646 s each on 16 vCPUs (AMD EPYC, Intel Xeon).", "PBEsol single point without a core hole, in VASP, from a semilocal warm-up (216 atoms): 227 s on 16 vCPUs (Intel Xeon)."]}